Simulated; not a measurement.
{"formula": "Na3Ce2USe6", "space_group": "C2/m", "property": "magnetic ground state among collinear orders", "method": {"name": "r²SCAN+rVV10", "program": "dft", "known_error": "On compounds of Ce, Yb and the actinides in our tests, it told rightly whether a magnet has a net moment or is an antiferromagnet in 29 of 41, and gave moments to 30 of 43 that have no magnetic order. Its competing phases and elements may have used any of our builds. Put on one zero, their energies agreed within 0.13 meV per atom in nine of ten, but about one magnetic run in fifty ended in another state."}, "notes": ["The moments are spins alone, and a site's is that within a sphere whose radius is about 0.4 of its atom's shortest bond.", "The values with spin–orbit coupling rest on a further run, with no atom moved and the spins started along c. All the others leave it out. A small change in Ce's spin doesn't show that the coupling matters little.", "r²SCAN leaves the 4f electron of trivalent Ce at the Fermi level, which can make an insulator a metal. A partly filled 4f shell has several states in r²SCAN, and a calculation can end in one that is up to 0.1 eV per atom above the lowest.", "A partly filled 5f shell has several states in r²SCAN, and a calculation can end in one that is up to 0.1 eV per atom above the lowest, with another gap and another ranking of the magnetic orders.", "The moments on uranium are the spins alone, without the orbital moment, which opposes the spin and is usually as large or larger. The real moments on uranium, and their order, may be quite different, or they may vanish.", "r²SCAN puts the filled 5f levels of uranium too high and the empty ones too low, so the real gap may be much wider than r²SCAN's.", "With spin–orbit coupling a gap in r²SCAN+rVV10 is usually too narrow, so it needn't be nearer the real one than the gap without.", "The moment on Ce is the spin alone, without the orbital moment, which opposes the spin and is usually larger."], "caution": "Some of these results are doubtful; see the notes after them.", "structure": {"cell": {"a": 7.404, "b": 12.824, "c": 7.296, "beta": 109.77}, "sites": [["Na", "2a", 0, 0, 0], ["Na", "4g", 0, 0.3325, 0], ["Ce", "4h", 0, 0.1666, 0.5], ["U", "2d", 0, 0.5, 0.5], ["Se", "4i", 0.2499, 0, 0.7403], ["Se", "8j", 0.2453, 0.3349, 0.7405]], "relaxed_in": "r²SCAN+rVV10", "starting_structure": "a calculated one from the Alexandria database"}, "values": {"magnetic_order": "ferromagnetic", "kind_of_order_is_decided_in_this_method": false, "net_moment_μB_per_formula_unit": 5.0, "magnetisation_T": 0.18, "site_moments_μB": {"Ce": 1.05, "U": 2.62}, "with_spin_orbit": {"sizes_of_spin_moments_μB": {"Ce": 1.04, "U": 2.48}, "net_spin_moment_μB_per_formula_unit": 4.87}, "without_it_on_the_same_k_points": {"sizes_of_spin_moments_μB": {"Ce": 1.05, "U": 2.62}, "net_spin_moment_μB_per_formula_unit": 5.0}}, "ground_state": {"method": "r²SCAN+rVV10", "program": "dft", "energy_above_hull_meV_per_atom": 1}, "notes_on_the_results": {"notes": ["By their coarse meshes of k-points, the list's energies can be several meV off.", "The magnetic order is undecided, since the lowest states are too close to rank with confidence. One of them has opposed spins and no net moment, and the values are for another.", "This is the lowest state found from 15 collinear starts. The list's distances and energies, per Ce or U atom, are from rougher runs with fewer k-points, on the structure relaxed from parallel spins. The gap depends on the order: in r²SCAN+rVV10 and on the same k-points, another state, with opposed spins and no net moment, has a gap that is 0.13 eV wider. The list leaves out further states, from +0.2 up."]}}